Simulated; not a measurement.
{"formula": "YRh3B2", "space_group": "P6/mmm", "property": "electron–phonon coupling and superconductivity", "method": {"name": "Harmonic phonons and their coupling to the electrons by linear response in r²SCAN, without spin–orbit coupling, and then the isotropic Eliashberg equations, with an assumed μ* of 0.13, the conventional value (arXiv:cond-mat/9604124), which we take at the phonons' root mean square energy", "program": "dft", "known_error": "In our tests on 39 superconductors it gave 0.3 to 5.5 times the measured transition temperature, and typically 1.3 times, on 20 its λ was typically 1.5 times the value inferred from experiment, and a few metals that hardly superconduct, or don't, got transitions of up to 12 K."}, "notes": ["The mesh of phonons stands for a supercell 12 Å wide. The electrons' smearing of 0.4 eV, with which the phonons were calculated, can hide a weak charge-density wave. For the sums over the Fermi surface, the phonons and their coupling were interpolated onto a much denser mesh.", "Our own script gets the gap at 0 K, which is Δ and not 2Δ, from the isotropic transition by Mitrović's fit, the coherence length from that gap, and the penetration depth from λ and the plasma energy, as means over directions for a crystal without defects."], "caution": "Some of these results are doubtful; see the notes after them.", "structure": {"cell": {"a": 5.394, "c": 3.114}, "sites": [["Y", "1a", 0, 0, 0], ["Rh", "3g", 0.5, 0, 0.5], ["B", "2c", "1/3", "2/3", 0]], "relaxed_in": "r²SCAN", "starting_structure": "a calculated one from the Materials Project"}, "values": {"electron_phonon_coupling_lambda": 0.72, "lambda_by_the_element_that_moves": {"Y": 0.12, "Rh": 0.48, "B": 0.12}, "three_lowest_branches_share_of_lambda_percent": 55, "most_strongly_coupled_share_of_the_zone_that_gives_half_of_lambda_percent": 29, "superconducting_temperature_K": 4.0, "superconducting_temperature_at_other_mu_star_K": {"0.10": 5.3, "0.16": 2.9}, "superconducting_temperature_anisotropic_K": 5.0, "superconducting_temperature_by_mcmillans_formula_K": 4.6, "superconducting_temperature_by_allen_and_dynes_formula_K": 4.8, "superconducting_gap_meV": 0.62, "gap_spread_percent": 95, "london_penetration_depth_nm": 53, "coherence_length_nm": 110, "sommerfeld_coefficient_with_phonon_enhancement_mJ_per_K2_per_mol_of_formula_units": 8.8, "states_of_both_spins_at_fermi_level_per_eV_per_atom": 0.36, "plasma_energy_eV": 4.9, "root_mean_square_fermi_speed_1e6_m_per_s": 0.58, "coupling_weighted_logarithmic_mean_phonon_energy_meV": 14, "coupling_weighted_root_mean_square_phonon_energy_meV": 24, "lambda_times_mean_square_phonon_energy_meV2": 410, "phonon_energy_below_which_half_of_lambda_lies_meV": 11, "highest_phonon_energy_meV": 84}, "ground_state": {"method": "r²SCAN", "program": "dft", "energy_above_hull_meV_per_atom": 2, "magnetic_order": "none"}, "notes_on_the_results": {"notes": ["The anisotropic transition temperature is from equations that let the gap vary over the Fermi surface, and follow the density of states away from the Fermi level. At a quarter of that temperature, the middle 90% of the states at the Fermi level have gaps of 0.40 to 1.05 meV, a spread of 95% of their mean.", "With an eighth of the points on the mesh for the Fermi surface, λ comes out within 1%, and the transition within 0.1 K. The full mesh's density of states is within 3% of the converged one. The phonons' own mesh wasn't refined. At q = (0.5, 0, 0) and q = (0.5, 0, 0.5) in the reciprocal axes of the cell that is given, where a distortion would double the primitive cell, the phonons are merely interpolated, so an instability there could be missed."]}, "run_times": {"this_property": ["r²SCAN single point, 2 runs (6 atoms): 4 s (200 k-points) and 6 s (1,296 k-points) on 4 vCPUs (Intel Xeon 6975P-C).", "r²SCAN relaxation, 2 runs (6 atoms, 5 steps): 7 s (588 k-points) and 22 s (1,296 k-points) on 4 vCPUs.", "r²SCAN DFPT electron–phonon coupling with its ground state, Boltzmann resistivity and Eliashberg equations (6 atoms, 972 k-points, 36-point q-mesh, 18,432-point fine k- and q-mesh): 3.9 min on 60 vCPUs (Intel Xeon).", "Together these used 4.0 vCPU-hours."]}}